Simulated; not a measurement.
{"formula": "MgCd2ZnTe4", "space_group": "I-4", "property": "relaxed structure and formation energy", "method": {"name": "r²SCAN+rVV10", "program": "dft", "known_error": "On compounds with a large volume per atom in our tests, it missed measured formation enthalpies by 0.06 eV per atom and volumes by 1.7% on average. Its competing phases and elements may have used one too. Put on one zero, their energies agreed within 0.13 meV per atom in nine of ten, but about one magnetic run in fifty ended in another state."}, "notes": ["A learned potential took the relaxation's first steps, and DFT finished it. No distortion of lower symmetry was looked for, except any that an order of spins or orbitals brings, so the crystal may be unstable against one.", "The values with spin–orbit coupling rest on a further run, with no atom moved. All the others leave it out.", "The hull is built from a list of measured and predicted phases of these elements, in the same method. Most of those were relaxed by a learned potential and then loosely by DFT, which in a few left the potential's cell as it was.", "A label such as Cd1 counts that element's sites, in the structure's order.", "Our list of phases has no other structure of this formula, so none was compared.", "The gap in r²SCAN+rVV10 is typically 20 to 30% too narrow, by our tests.", "With spin–orbit coupling a gap in r²SCAN+rVV10 is usually too narrow, so it needn't be nearer the real one than the gap without."], "values": {"formation_energy_eV_per_atom": -0.642, "energy_above_hull_meV_per_atom": 8, "cohesive_energy_eV_per_atom": 2.66, "band_gap_eV": 1.75, "gap_is_direct": true, "least_direct_gap_eV": 1.75, "density_g_per_cm3": 5.26, "volume_Å3_per_atom": 32.54, "magnetic_order": "none", "formation_energy_with_spin_orbit_eV_per_atom": -0.633, "band_gap_with_spin_orbit_eV": 1.49, "least_direct_gap_with_spin_orbit_eV": 1.49, "dimensions_of_bonding": 3, "is_polar": false, "nearest_neighbours_Å": {"Zn–Te": 2.64, "Mg–Te": 2.77, "Cd–Te": 2.82}, "neighbours": {"Mg": "4 Te at 2.77 Å [MgTe₄ tetrahedron]", "Cd1": "4 Te at 2.82 Å [CdTe₄ tetrahedron]", "Cd2": "4 Te at 2.83 Å [CdTe₄ tetrahedron, angles 107 to 114°]", "Zn": "4 Te at 2.64 Å [ZnTe₄ tetrahedron]", "Te": "1 Zn at 2.64 Å, 1 Mg at 2.77 Å and 2 Cd at 2.82 and 2.83 Å"}, "lowest_mixture_of_other_formulas": [{"formula": "CdTe", "space_group": "F-43m", "share_of_atoms": 0.5, "formation_energy_eV_per_atom": -0.517, "structure_is_from": "the Materials Project"}, {"formula": "MgTe", "space_group": "P6_3mc", "share_of_atoms": 0.25, "formation_energy_eV_per_atom": -1.029, "structure_is_from": "the Materials Project"}, {"formula": "ZnTe", "space_group": "F-43m", "share_of_atoms": 0.25, "formation_energy_eV_per_atom": -0.534, "structure_is_from": "the Materials Project"}], "energy_above_that_mixture_meV_per_atom": 8}, "structure": {"cell": {"a": 6.387, "c": 12.766}, "sites": [["Mg", "2a", 0, 0, 0], ["Cd", "2b", 0, 0, 0.5], ["Cd", "2c", 0, 0.5, 0.25], ["Zn", "2d", 0, 0.5, 0.75], ["Te", "8g", 0.2345, 0.2593, 0.8711]], "relaxed_in": "r²SCAN+rVV10", "before_relaxation": {"source": "a calculated one from the Open Quantum Materials Database", "space_group": "I-4", "cell": {"a": 6.465, "c": 12.86}, "sites": [["Mg", "2a", 0, 0, 0], ["Cd", "2b", 0, 0, 0.5], ["Cd", "2c", 0, 0.5, 0.25], ["Zn", "2d", 0, 0.5, 0.75], ["Te", "8g", 0.2335, 0.2578, 0.8716]]}}, "notes_on_the_results": {"notes": ["Through its 4 Te, Mg shares corners with 8 Cd and 4 Zn. Through its 4 Te, each Cd shares corners with 4 Mg, 4 Cd (Cd–Te–Cd 106°) and 4 Zn. Through its 4 Te, Zn shares corners with 4 Mg and 8 Cd.", "The formation energy is relative to hcp Mg, hcp Cd, hcp Zn and trigonal Te.", "No moments survive from a start with parallel spins.", "The band gap is direct, at Γ."]}, "run_times": {"relaxation_and_ground_state": ["The learned potential PET-MAD, first guess at the structure, which DFT may not use (8 atoms): 11 s on 4 vCPUs (Intel Xeon).", "r²SCAN+rVV10 single point, 2 runs (8 atoms): 12 s (3×3×3 k-mesh) and 14 s (32 k-points, spin-polarised) on 4 vCPUs.", "r²SCAN+rVV10 single point (8 atoms, 128 k-points): 3 s on one H100 GPU.", "r²SCAN+rVV10 relaxation (8 atoms, 32 k-points, 4 steps): 21 s on 4 vCPUs (Intel Xeon Platinum 8488C).", "r²SCAN+rVV10 single point with band energies (8 atoms, 32 k-points, bands at 49 k-points): 10 s on 16 vCPUs (Intel Xeon).", "r²SCAN+rVV10 single point with band energies (8 atoms, 32 k-points, bands at 13 k-points): 18 s on 4 vCPUs (Intel Xeon Platinum 8488C).", "r²SCAN+rVV10+SOC single point with band energies (8 atoms, 3×3×3 k-mesh, bands at 9 k-points): 19 s on 4 vCPUs (AMD EPYC 9R45).", "r²SCAN+rVV10+SOC single point with band energies (8 atoms, 3×3×3 k-mesh, with a search for the band edges over many further k-points): 3 s on one H100 GPU.", "Together these used 9.0 vCPU-minutes and 6 s of an H100."]}}